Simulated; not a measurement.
{"formula": "BaCu2Ge2O7", "space_group": "Pnma", "property": "orbital make-up of the electronic states", "method": {"name": "r²SCAN+U (U = 3 eV on Cu), with Löwdin's projections of the states", "program": "our DFT code", "known_error": "In our tests on eleven compounds of Cr to Ni, VASP's U, which acts on other orbitals than our DFT code's, gave the d states 1 to 9 points more of the valence edge, in one made the lowest empty state another band's, and moved the d states' centre up by up to 0.4 eV and the anion's p down by up to 0.6 in the five where those were compared, while another choice of orbitals often changes a share by 10 to 60% of itself."}, "notes": ["Our DFT code projects the states on free atoms' orbitals, made orthogonal by Löwdin's method, and our own script averages over energy, so counts and shares are approximate.", "A shell's centre is the mean energy of the middle 80% of its filled states, over all its element's atoms, and its marks are the means around their 10% and 90% points. Its count includes its share of the bonds, so a formally empty shell has one too.", "What a shell has below the lowest energy that is counted, as in the 2s bands of N, O and F, is left out, so its count can be short.", "Energies are from the valence-band top, and states are counted down to −12 eV, or −17 for Ba 5p and Ge 4s. A shell may have gaps between its marks, so its centre is a mean and needn't be a level. Weight in a distant band can pull a mark far out, and the centre too.", "The U lowers the filled states of the shell that it acts on and raises the empty ones, so these figures depend on its size.", "The shares of the highest filled and the lowest empty state are means over any states that are degenerate with them. Those within 0.3 eV can differ, since a flatter band nearby can outweigh that state.", "The rest of the states lies in shells that aren't named, such as most elements' outer s, or in no orbital, as between the atoms. Most metals' empty p shells aren't projected on, so their neighbours' counts and shares take in part of that weight.", "The empty d shell of Ba is projected on for the shares, and not for the counts.", "The d shell of Ba is wide enough to take in part of the neighbours' states, so its weight in the filled states can be too high.", "These states are calculated without spin–orbit coupling, which would split Ba 5p.", "The remaining notes are on the crystal's structure and ground state.", "In our tests on ten oxides and oxychlorides of divalent Cu, the gap in r²SCAN with a U missed measured ones by 0.4 eV on average, and was from 1.0 too narrow to 0.4 too wide.", "r²SCAN+U can choose the wrong magnetic order, or give one to a crystal that really has none."], "caution": "The crystal's structure or ground state is in some doubt; see the notes after the results.", "structure": {"cell": {"a": 7.064, "b": 13.4, "c": 7.055}, "sites": [["Ba", "4c", 0.0201, 0.25, 0.0512], ["Cu", "8d", 0.2171, 0.5048, 0.7967], ["Ge", "8d", 0.0085, 0.1303, 0.5268], ["O", "4c", 0.3976, 0.25, 0.9968], ["O", "8d", 0.0731, 0.1152, 0.7627], ["O", "8d", 0.1776, 0.5479, 0.5346], ["O", "8d", 0.1882, 0.1352, 0.3563]], "relaxed_in": "r²SCAN+U (U = 3 eV on Cu)", "starting_structure": "a measured one from the Crystallography Open Database"}, "values": {"filled_shells": {"Ba 5p": {"electrons_per_atom": 5.9, "centre_eV": -10.73, "lower_mark_eV": -10.8, "upper_mark_eV": -10.1}, "Cu 3d": {"electrons_per_atom": 9.2, "centre_eV": -3.27, "lower_mark_eV": -5.3, "upper_mark_eV": -1.4}, "Ge 4s": {"electrons_per_atom": 0.5, "centre_eV": -7.3, "lower_mark_eV": -8.2, "upper_mark_eV": -4.4}, "Ge 4p": {"electrons_per_atom": 1.0, "centre_eV": -4.37, "lower_mark_eV": -6.1, "upper_mark_eV": -2.1}, "O 2p": {"electrons_per_atom": 5.1, "centre_eV": -2.75, "lower_mark_eV": -5.9, "upper_mark_eV": -0.8}}, "shares_within_0.3_eV_of_the_valence_band_top_percent": {"O 2p": 69, "Cu 3d": 24, "Ba 5d": 1, "Ge 4p": 1, "the rest": 5}, "shares_within_0.3_eV_of_the_conduction_band_bottom_percent": {"Cu 3d": 62, "O 2p": 29, "Ge 4p": 1, "Ba 5d": 1, "the rest": 6}, "shares_of_the_highest_filled_state_percent": {"O 2p": 73, "Cu 3d": 22, "Ge 4p": 1, "the rest": 4}, "shares_of_the_lowest_empty_state_percent": {"Cu 3d": 65, "O 2p": 26, "Ge 4p": 2, "Ba 5d": 1, "Ge 4s": 1, "the rest": 6}}, "ground_state": {"method": "r²SCAN+U", "program": "our DFT code", "energy_above_hull_meV_per_atom": 0, "magnetic_order": "antiferromagnetic"}, "notes_on_the_results": {"notes": ["The highest energy at which Ba 5p holds most of the states is −10.65 eV, and the next band begins 2.25 eV above that.", "The remaining notes are on the crystal's structure and ground state.", "The electrons with a U may settle in several states, and this is the lowest that a search found in this cell."]}, "run_times": {"this_property": ["Our DFT code, r²SCAN+U single point with density of states, 2 runs (48 atoms, 48 k-points, 320-point k-mesh for the density of states, spin-polarised): 7.5 to 8.8 min each on 16 vCPUs (AMD EPYC).", "Of these, the runs added for the analysis of the shells (methods run: r²SCAN+U) used 2.0 vCPU-hours.", "Of these, the runs added for the analysis of the band edges (methods run: r²SCAN+U) used 2.4 vCPU-hours.", "A calculation may also rest on runs that weren't added for it."]}}